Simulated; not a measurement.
{"material": "Ca in Cu", "family": "solutes and stacking faults in copper", "design": {"metal": "Cu", "solute": "Ca"}, "subject": "A solute's effect on the intrinsic stacking fault of an fcc metal", "method": "The DFT code: r²SCAN with PAW at 420 eV and Gaussian smearing of 0.2 eV, extrapolated to none. Periodic stacks of six close-packed layers of four atoms, with and without an intrinsic fault, have their atoms relaxed in a fixed cell, on a mesh of 15×15×5 k-points, or 17×17×6 in Cu. A solute's volume comes from the stress in a cube of 108 atoms, which the learned potential PET-OMat relaxes first. It has 6×6×6 k-points, or 3×3×3 where a solute off centre leaves too little symmetry, which moved three solutes' volumes by 0.3 to 0.8 Å³. Solutes from Ti to Co, Nb to Ru and Ta to Os are given a starting spin. If PET-OMat finds that a rattle lowers any stack with the solute, all four start from its rattled minima. Those stacks, and the ones with spin in Ag or Au, have 11×11×4 k-points, or 13×13×5 in Cu. Those with Fe or Co have 9×9×3, which moved their unrelaxed slopes by under 0.2 mJ/m². They are also relaxed from four random fillings of that atom's d shell, and the lowest state counts.", "check_against_measurements": {"summary": "Six pure metals' faults were compared with the medians of electron microscopy's values (among them Cockayne 1971, Stobbs 1971, Jenkins 1972, Carter 1977, Mills 1989 and Balk 2001), and the ratio between two of them was about 30% off. Five solutes' slopes were 1.6 mJ/m² off for each at.%, against 2.7 for predicting no change: Sn in Ag (Ruff 1967), and in Cu, where ours were all steeper, Al (Carter 1977 and others), Mn (Phil. Mag. A 56, 161, 1987), Zn (Howie 1961) and Ge (J. Phys. Soc. Japan 18 Suppl. II, 118, 1963), the last two being single alloys of 8 to 10 at.% that we set against other studies' pure Cu. A sixth, Mg in Al (Kritzinger 1967), whose measured change is within its own error, was missed by 36. Those slopes took the pure metal as the zero. After tests in thicker stacks the third layer replaced it, and the same five are then 0.95 mJ/m² off, which is no fresh test. Differences between solutes were tested only within Cu, while nothing checks a solute in Au or the added volume.", "properties": {"slope of the stacking-fault energy": {"bar": "missed, with an error of 1.6 mJ/m² on five solutes in Cu and Ag, which is just at the bar and beats the 2.7 of predicting no change, though counting an imprecise measurement in Al would make both about 15, and the slope's zero has since been changed", "least_change_taken_as_resolved": "2.4 mJ/m² per at.%"}}}, "limits": "All is at 0 K. The solute takes the place of a metal atom and lies at random, so it doesn't gather at the fault, and whether it would dissolve or precipitate isn't tested. Each solute has six images of itself two bond lengths away in its layer, with their spins parallel. The third layer is the slope's zero, which leaves out whatever the solute does from afar, as by swelling the lattice. For six solutes in Cu, five of them picked since their third layer lay far from the pure metal's value, stacks of twelve layers gave slopes within 1.0 mJ/m² of these with their own farthest layer as the zero, and within 2.6 with the pure metal as the zero. All four slopes that were checked in Cu were 0.4 to 1.2 mJ/m² too negative, so the sign of a slope smaller than that is unsure. Lower states are sought only in the stacks with Fe or Co, from four other starts, which may miss one. Any other cell with spin starts from one state.", "values": [{"property": "volume that one dissolved atom adds", "value": 14.247, "unit": "Å³"}, {"property": "stacking-fault energy of the pure metal", "value": 51.074, "unit": "mJ/m²"}, {"property": "slope of the stacking-fault energy", "value": -4.322, "unit": "mJ/m² per at.%"}], "report": "Cu is fcc here, with a = 3.577 Å and a bulk modulus of 163 GPa.\nIn the grain, Ca (in place of one Cu, 12 neighbours at 2.66 Å and the next at 3.55) changes the volume by +14.25 Å³, or +125% of one Cu atom's. The learned potential PET-OMat relaxed that cell, and r²SCAN's forces on it were too small to ask for a further step.\nAt 0 K, the intrinsic stacking fault of pure Cu costs 51.1 mJ/m². With Ca as a quarter of the first, second or third layer from the fault, it costs 7.6, 38.0 or 49.8. In so thin a stack the solute's images can shift all three alike, so the third is taken as the zero. A random solution has the first two's differences from it on both sides of the fault, so each at.% changes the fault's energy by -4.32 mJ/m².", "cells": [{"cell": "clean grain", "dft_version": "0.2.0", "k_mesh": [6, 6, 6], "energy_eV": -716173.368090774, "stress_GPa": [[-0.0239, 0.0, -0.0], [0.0, -0.0239, -0.0], [-0.0, -0.0, -0.0239]], "total_site_moment_bohr_magnetons": 0.0, "start_made_by": "the ideal lattice", "start_angstrom": {"symbols": ["Cu", "Cu", "Cu", "Cu", "Cu", "Cu", "Cu", "Cu", "Cu", "Cu", "Cu", "Cu", "Cu", "Cu", "Cu", "Cu", "Cu", "Cu", "Cu", "Cu", "Cu", "Cu", "Cu", "Cu", "Cu", "Cu", "Cu", "Cu", "Cu", "Cu", "Cu", "Cu", "Cu", "Cu", "Cu", "Cu", "Cu", "Cu", "Cu", "Cu", "Cu", "Cu", "Cu", "Cu", "Cu", "Cu", "Cu", "Cu", "Cu", "Cu", "Cu", "Cu", "Cu", "Cu", "Cu", "Cu", "Cu", "Cu", "Cu", "Cu", "Cu", "Cu", "Cu", "Cu", "Cu", "Cu", "Cu", "Cu", "Cu", "Cu", "Cu", "Cu", "Cu", "Cu", "Cu", "Cu", "Cu", "Cu", "Cu", "Cu", "Cu", "Cu", "Cu", "Cu", "Cu", "Cu", "Cu", "Cu", "Cu", "Cu", "Cu", "Cu", "Cu", "Cu", "Cu", "Cu", "Cu", "Cu", "Cu", "Cu", "Cu", "Cu", "Cu", "Cu", "Cu", "Cu", "Cu", "Cu"], "cell": [[10.7304, 0.0, 0.0], [0.0, 10.7304, 0.0], [0.0, 0.0, 10.7304]], "positions": [[0.0, 0.0, 0.0], [0.0, 1.7884, 1.7884], [1.7884, 0.0, 1.7884], [1.7884, 1.7884, 0.0], [0.0, 0.0, 3.5768], [0.0, 1.7884, 5.3652], [1.7884, 0.0, 5.3652], [1.7884, 1.7884, 3.5768], [0.0, 0.0, 7.1536], [0.0, 1.7884, 8.942], [1.7884, 0.0, 8.942], [1.7884, 1.7884, 7.1536], [0.0, 3.5768, 0.0], [0.0, 5.3652, 1.7884], [1.7884, 3.5768, 1.7884], [1.7884, 5.3652, 0.0], [0.0, 3.5768, 3.5768], [0.0, 5.3652, 5.3652], [1.7884, 3.5768, 5.3652], [1.7884, 5.3652, 3.5768], [0.0, 3.5768, 7.1536], [0.0, 5.3652, 8.942], [1.7884, 3.5768, 8.942], [1.7884, 5.3652, 7.1536], [0.0, 7.1536, 0.0], [0.0, 8.942, 1.7884], [1.7884, 7.1536, 1.7884], [1.7884, 8.942, 0.0], [0.0, 7.1536, 3.5768], [0.0, 8.942, 5.3652], [1.7884, 7.1536, 5.3652], [1.7884, 8.942, 3.5768], [0.0, 7.1536, 7.1536], [0.0, 8.942, 8.942], [1.7884, 7.1536, 8.942], [1.7884, 8.942, 7.1536], [3.5768, 0.0, 0.0], [3.5768, 1.7884, 1.7884], [5.3652, 0.0, 1.7884], [5.3652, 1.7884, 0.0], [3.5768, 0.0, 3.5768], [3.5768, 1.7884, 5.3652], [5.3652, 0.0, 5.3652], [5.3652, 1.7884, 3.5768], [3.5768, 0.0, 7.1536], [3.5768, 1.7884, 8.942], [5.3652, 0.0, 8.942], [5.3652, 1.7884, 7.1536], [3.5768, 3.5768, 0.0], [3.5768, 5.3652, 1.7884], [5.3652, 3.5768, 1.7884], [5.3652, 5.3652, 0.0], [3.5768, 3.5768, 3.5768], [3.5768, 5.3652, 5.3652], [5.3652, 3.5768, 5.3652], [5.3652, 5.3652, 3.5768], [3.5768, 3.5768, 7.1536], [3.5768, 5.3652, 8.942], [5.3652, 3.5768, 8.942], [5.3652, 5.3652, 7.1536], [3.5768, 7.1536, 0.0], [3.5768, 8.942, 1.7884], [5.3652, 7.1536, 1.7884], [5.3652, 8.942, 0.0], [3.5768, 7.1536, 3.5768], [3.5768, 8.942, 5.3652], [5.3652, 7.1536, 5.3652], [5.3652, 8.942, 3.5768], [3.5768, 7.1536, 7.1536], [3.5768, 8.942, 8.942], [5.3652, 7.1536, 8.942], [5.3652, 8.942, 7.1536], [7.1536, 0.0, 0.0], [7.1536, 1.7884, 1.7884], [8.942, 0.0, 1.7884], [8.942, 1.7884, 0.0], [7.1536, 0.0, 3.5768], [7.1536, 1.7884, 5.3652], [8.942, 0.0, 5.3652], [8.942, 1.7884, 3.5768], [7.1536, 0.0, 7.1536], [7.1536, 1.7884, 8.942], [8.942, 0.0, 8.942], [8.942, 1.7884, 7.1536], [7.1536, 3.5768, 0.0], [7.1536, 5.3652, 1.7884], [8.942, 3.5768, 1.7884], [8.942, 5.3652, 0.0], [7.1536, 3.5768, 3.5768], [7.1536, 5.3652, 5.3652], [8.942, 3.5768, 5.3652], [8.942, 5.3652, 3.5768], [7.1536, 3.5768, 7.1536], [7.1536, 5.3652, 8.942], [8.942, 3.5768, 8.942], [8.942, 5.3652, 7.1536], [7.1536, 7.1536, 0.0], [7.1536, 8.942, 1.7884], [8.942, 7.1536, 1.7884], [8.942, 8.942, 0.0], [7.1536, 7.1536, 3.5768], [7.1536, 8.942, 5.3652], [8.942, 7.1536, 5.3652], [8.942, 8.942, 3.5768], [7.1536, 7.1536, 7.1536], [7.1536, 8.942, 8.942], [8.942, 7.1536, 8.942], [8.942, 8.942, 7.1536]]}, "relaxed_by_dft_angstrom": {"symbols": ["Cu", "Cu", "Cu", "Cu", "Cu", "Cu", "Cu", "Cu", "Cu", "Cu", "Cu", "Cu", "Cu", "Cu", "Cu", "Cu", "Cu", "Cu", "Cu", "Cu", "Cu", "Cu", "Cu", "Cu", "Cu", "Cu", "Cu", "Cu", "Cu", "Cu", "Cu", "Cu", "Cu", "Cu", "Cu", "Cu", "Cu", "Cu", "Cu", "Cu", "Cu", "Cu", "Cu", "Cu", "Cu", "Cu", "Cu", "Cu", "Cu", "Cu", "Cu", "Cu", "Cu", "Cu", "Cu", "Cu", "Cu", "Cu", "Cu", "Cu", "Cu", "Cu", "Cu", "Cu", "Cu", "Cu", "Cu", "Cu", "Cu", "Cu", "Cu", "Cu", "Cu", "Cu", "Cu", "Cu", "Cu", "Cu", "Cu", "Cu", "Cu", "Cu", "Cu", "Cu", "Cu", "Cu", "Cu", "Cu", "Cu", "Cu", "Cu", "Cu", "Cu", "Cu", "Cu", "Cu", "Cu", "Cu", "Cu", "Cu", "Cu", "Cu", "Cu", "Cu", "Cu", "Cu", "Cu", "Cu"], "cell": [[10.7304, 0.0, 0.0], [0.0, 10.7304, 0.0], [0.0, 0.0, 10.7304]], "positions": [[-0.0, -0.0, -0.0], [-0.0, 1.7884, 1.7884], [1.7884, -0.0, 1.7884], [1.7884, 1.7884, -0.0], [-0.0, -0.0, 3.5768], [-0.0, 1.7884, 5.3652], [1.7884, -0.0, 5.3652], [1.7884, 1.7884, 3.5768], [-0.0, -0.0, 7.1536], [-0.0, 1.7884, 8.942], [1.7884, -0.0, 8.942], [1.7884, 1.7884, 7.1536], [-0.0, 3.5768, -0.0], [-0.0, 5.3652, 1.7884], [1.7884, 3.5768, 1.7884], [1.7884, 5.3652, -0.0], [-0.0, 3.5768, 3.5768], [-0.0, 5.3652, 5.3652], [1.7884, 3.5768, 5.3652], [1.7884, 5.3652, 3.5768], [-0.0, 3.5768, 7.1536], [-0.0, 5.3652, 8.942], [1.7884, 3.5768, 8.942], [1.7884, 5.3652, 7.1536], [-0.0, 7.1536, -0.0], [-0.0, 8.942, 1.7884], [1.7884, 7.1536, 1.7884], [1.7884, 8.942, -0.0], [-0.0, 7.1536, 3.5768], [-0.0, 8.942, 5.3652], [1.7884, 7.1536, 5.3652], [1.7884, 8.942, 3.5768], [-0.0, 7.1536, 7.1536], [-0.0, 8.942, 8.942], [1.7884, 7.1536, 8.942], [1.7884, 8.942, 7.1536], [3.5768, -0.0, -0.0], [3.5768, 1.7884, 1.7884], [5.3652, -0.0, 1.7884], [5.3652, 1.7884, -0.0], [3.5768, -0.0, 3.5768], [3.5768, 1.7884, 5.3652], [5.3652, -0.0, 5.3652], [5.3652, 1.7884, 3.5768], [3.5768, -0.0, 7.1536], [3.5768, 1.7884, 8.942], [5.3652, -0.0, 8.942], [5.3652, 1.7884, 7.1536], [3.5768, 3.5768, -0.0], [3.5768, 5.3652, 1.7884], [5.3652, 3.5768, 1.7884], [5.3652, 5.3652, -0.0], [3.5768, 3.5768, 3.5768], [3.5768, 5.3652, 5.3652], [5.3652, 3.5768, 5.3652], [5.3652, 5.3652, 3.5768], [3.5768, 3.5768, 7.1536], [3.5768, 5.3652, 8.942], [5.3652, 3.5768, 8.942], [5.3652, 5.3652, 7.1536], [3.5768, 7.1536, -0.0], [3.5768, 8.942, 1.7884], [5.3652, 7.1536, 1.7884], [5.3652, 8.942, -0.0], [3.5768, 7.1536, 3.5768], [3.5768, 8.942, 5.3652], [5.3652, 7.1536, 5.3652], [5.3652, 8.942, 3.5768], [3.5768, 7.1536, 7.1536], [3.5768, 8.942, 8.942], [5.3652, 7.1536, 8.942], [5.3652, 8.942, 7.1536], [7.1536, -0.0, -0.0], [7.1536, 1.7884, 1.7884], [8.942, -0.0, 1.7884], [8.942, 1.7884, -0.0], [7.1536, -0.0, 3.5768], [7.1536, 1.7884, 5.3652], [8.942, -0.0, 5.3652], [8.942, 1.7884, 3.5768], [7.1536, -0.0, 7.1536], [7.1536, 1.7884, 8.942], [8.942, -0.0, 8.942], [8.942, 1.7884, 7.1536], [7.1536, 3.5768, -0.0], [7.1536, 5.3652, 1.7884], [8.942, 3.5768, 1.7884], [8.942, 5.3652, -0.0], [7.1536, 3.5768, 3.5768], [7.1536, 5.3652, 5.3652], [8.942, 3.5768, 5.3652], [8.942, 5.3652, 3.5768], [7.1536, 3.5768, 7.1536], [7.1536, 5.3652, 8.942], [8.942, 3.5768, 8.942], [8.942, 5.3652, 7.1536], [7.1536, 7.1536, -0.0], [7.1536, 8.942, 1.7884], [8.942, 7.1536, 1.7884], [8.942, 8.942, -0.0], [7.1536, 7.1536, 3.5768], [7.1536, 8.942, 5.3652], [8.942, 7.1536, 5.3652], [8.942, 8.942, 3.5768], [7.1536, 7.1536, 7.1536], [7.1536, 8.942, 8.942], [8.942, 7.1536, 8.942], [8.942, 8.942, 7.1536]]}}, {"cell": "grain with one Ca", "site": "in place of one Cu, 12 neighbours at 2.66 Å and the next at 3.55", "energy_from_the_grain_eV": 0.0, "k_mesh": [6, 6, 6], "energy_eV": -711362.4211047186, "stress_GPa": [[-1.9058, -0.0, -0.0], [-0.0, -1.9058, -0.0], [-0.0, -0.0, -1.9058]], "total_site_moment_bohr_magnetons": 0.0, "start_made_by": "relaxation in the learned potential PET-OMat", "start_angstrom": {"symbols": ["Ca", "Cu", "Cu", "Cu", "Cu", "Cu", "Cu", "Cu", "Cu", "Cu", "Cu", "Cu", "Cu", "Cu", "Cu", "Cu", "Cu", "Cu", "Cu", "Cu", "Cu", "Cu", "Cu", "Cu", "Cu", "Cu", "Cu", "Cu", "Cu", "Cu", "Cu", "Cu", "Cu", "Cu", "Cu", "Cu", "Cu", "Cu", "Cu", "Cu", "Cu", "Cu", "Cu", "Cu", "Cu", "Cu", "Cu", "Cu", "Cu", "Cu", "Cu", "Cu", "Cu", "Cu", "Cu", "Cu", "Cu", "Cu", "Cu", "Cu", "Cu", "Cu", "Cu", "Cu", "Cu", "Cu", "Cu", "Cu", "Cu", "Cu", "Cu", "Cu", "Cu", "Cu", "Cu", "Cu", "Cu", "Cu", "Cu", "Cu", "Cu", "Cu", "Cu", "Cu", "Cu", "Cu", "Cu", "Cu", "Cu", "Cu", "Cu", "Cu", "Cu", "Cu", "Cu", "Cu", "Cu", "Cu", "Cu", "Cu", "Cu", "Cu", "Cu", "Cu", "Cu", "Cu", "Cu", "Cu"], "cell": [[10.7304, 0.0, 0.0], [0.0, 10.7304, 0.0], [0.0, 0.0, 10.7304]], "positions": [[0.001142, 0.002503, 0.005775], [0.001142, 1.885382, 1.888654], [1.884021, 0.002503, 1.888654], [1.884021, 1.885382, 0.005775], [0.001142, 0.002503, 3.560698], [0.001142, 1.788062, 5.370975], [1.786701, 0.002503, 5.370975], [1.803363, 1.804725, 3.603613], [0.001142, 0.002503, 7.181252], [0.001142, 1.885382, 8.853296], [1.884021, 0.002503, 8.853296], [1.803363, 1.804725, 7.138337], [0.001142, 3.557426, 0.005775], [0.001142, 5.367703, 1.791334], [1.803363, 3.600341, 1.807997], [1.786701, 5.367703, 0.005775], [0.001142, 3.617518, 3.62079], [0.001142, 5.367703, 5.370975], [1.799153, 3.586065, 5.370975], [1.799153, 5.367703, 3.589337], [0.001142, 3.617518, 7.12116], [0.001142, 5.367703, 8.950616], [1.803363, 3.600341, 8.933953], [1.799153, 5.367703, 7.152613], [0.001142, 7.17798, 0.005775], [0.001142, 8.850024, 1.888654], [1.803363, 7.135066, 1.807997], [1.884021, 8.850024, 0.005775], [0.001142, 7.117888, 3.62079], [0.001142, 8.947344, 5.370975], [1.799153, 7.149341, 5.370975], [1.803363, 8.930682, 3.603613], [0.001142, 7.117888, 7.12116], [0.001142, 8.850024, 8.853296], [1.803363, 7.135066, 8.933953], [1.803363, 8.930682, 7.138337], [3.556064, 0.002503, 0.005775], [3.598979, 1.804725, 1.807997], [5.366342, 0.002503, 1.791334], [5.366342, 1.788062, 0.005775], [3.616157, 0.002503, 3.62079], [3.584704, 1.800515, 5.370975], [5.366342, 0.002503, 5.370975], [5.366342, 1.800515, 3.589337], [3.616157, 0.002503, 7.12116], [3.598979, 1.804725, 8.933953], [5.366342, 0.002503, 8.950616], [5.366342, 1.800515, 7.152613], [3.616157, 3.617518, 0.005775], [3.584704, 5.367703, 1.803787], [5.366342, 3.586065, 1.803787], [5.366342, 5.367703, 0.005775], [3.585013, 3.586375, 3.589647], [3.58413, 5.367703, 5.370975], [5.366342, 3.585491, 5.370975], [5.366342, 5.367703, 3.588763], [3.585013, 3.586375, 7.152303], [3.584704, 5.367703, 8.938163], [5.366342, 3.586065, 8.938163], [5.366342, 5.367703, 7.153187], [3.616157, 7.117888, 0.005775], [3.598979, 8.930682, 1.807997], [5.366342, 7.149341, 1.803787], [5.366342, 8.947344, 0.005775], [3.585013, 7.149032, 3.589647], [3.584704, 8.934891, 5.370975], [5.366342, 7.149915, 5.370975], [5.366342, 8.934891, 3.589337], [3.585013, 7.149032, 7.152303], [3.598979, 8.930682, 8.933953], [5.366342, 7.149341, 8.938163], [5.366342, 8.934891, 7.152613], [7.176619, 0.002503, 0.005775], [7.133704, 1.804725, 1.807997], [8.848662, 0.002503, 1.888654], [8.848662, 1.885382, 0.005775], [7.116526, 0.002503, 3.62079], [7.147979, 1.800515, 5.370975], [8.945982, 0.002503, 5.370975], [8.92932, 1.804725, 3.603613], [7.116526, 0.002503, 7.12116], [7.133704, 1.804725, 8.933953], [8.848662, 0.002503, 8.853296], [8.92932, 1.804725, 7.138337], [7.116526, 3.617518, 0.005775], [7.147979, 5.367703, 1.803787], [8.92932, 3.600341, 1.807997], [8.945982, 5.367703, 0.005775], [7.14767, 3.586375, 3.589647], [7.148553, 5.367703, 5.370975], [8.93353, 3.586065, 5.370975], [8.93353, 5.367703, 3.589337], [7.14767, 3.586375, 7.152303], [7.147979, 5.367703, 8.938163], [8.92932, 3.600341, 8.933953], [8.93353, 5.367703, 7.152613], [7.116526, 7.117888, 0.005775], [7.133704, 8.930682, 1.807997], [8.92932, 7.135066, 1.807997], [8.848662, 8.850024, 0.005775], [7.14767, 7.149032, 3.589647], [7.147979, 8.934891, 5.370975], [8.93353, 7.149341, 5.370975], [8.92932, 8.930682, 3.603613], [7.14767, 7.149032, 7.152303], [7.133704, 8.930682, 8.933953], [8.92932, 7.135066, 8.933953], [8.92932, 8.930682, 7.138337]]}, "relaxed_by_dft_angstrom": {"symbols": ["Ca", "Cu", "Cu", "Cu", "Cu", "Cu", "Cu", "Cu", "Cu", "Cu", "Cu", "Cu", "Cu", "Cu", "Cu", "Cu", "Cu", "Cu", "Cu", "Cu", "Cu", "Cu", "Cu", "Cu", "Cu", "Cu", "Cu", "Cu", "Cu", "Cu", "Cu", "Cu", "Cu", "Cu", "Cu", "Cu", "Cu", "Cu", "Cu", "Cu", "Cu", "Cu", "Cu", "Cu", "Cu", "Cu", "Cu", "Cu", "Cu", "Cu", "Cu", "Cu", "Cu", "Cu", "Cu", "Cu", "Cu", "Cu", "Cu", "Cu", "Cu", "Cu", "Cu", "Cu", "Cu", "Cu", "Cu", "Cu", "Cu", "Cu", "Cu", "Cu", "Cu", "Cu", "Cu", "Cu", "Cu", "Cu", "Cu", "Cu", "Cu", "Cu", "Cu", "Cu", "Cu", "Cu", "Cu", "Cu", "Cu", "Cu", "Cu", "Cu", "Cu", "Cu", "Cu", "Cu", "Cu", "Cu", "Cu", "Cu", "Cu", "Cu", "Cu", "Cu", "Cu", "Cu", "Cu", "Cu"], "cell": [[10.7304, 0.0, 0.0], [0.0, 10.7304, 0.0], [0.0, 0.0, 10.7304]], "positions": [[0.001142, 0.002503, 0.005775], [0.001142, 1.885382, 1.888654], [1.884021, 0.002503, 1.888654], [1.884021, 1.885382, 0.005775], [0.001142, 0.002503, 3.560698], [0.001142, 1.788062, 5.370975], [1.786701, 0.002503, 5.370975], [1.803363, 1.804725, 3.603613], [0.001142, 0.002503, 7.181252], [0.001142, 1.885382, 8.853296], [1.884021, 0.002503, 8.853296], [1.803363, 1.804725, 7.138337], [0.001142, 3.557426, 0.005775], [0.001142, 5.367703, 1.791334], [1.803363, 3.600341, 1.807997], [1.786701, 5.367703, 0.005775], [0.001142, 3.617518, 3.62079], [0.001142, 5.367703, 5.370975], [1.799154, 3.586065, 5.370975], [1.799154, 5.367703, 3.589337], [0.001142, 3.617518, 7.12116], [0.001142, 5.367703, 8.950616], [1.803363, 3.600341, 8.933953], [1.799154, 5.367703, 7.152613], [0.001142, 7.17798, 0.005775], [0.001142, 8.850024, 1.888654], [1.803363, 7.135065, 1.807997], [1.884021, 8.850024, 0.005775], [0.001142, 7.117888, 3.62079], [0.001142, 8.947344, 5.370975], [1.799154, 7.149341, 5.370975], [1.803363, 8.930681, 3.603613], [0.001142, 7.117888, 7.12116], [0.001142, 8.850024, 8.853296], [1.803363, 7.135065, 8.933953], [1.803363, 8.930681, 7.138337], [3.556064, 0.002503, 0.005775], [3.598979, 1.804725, 1.807997], [5.366342, 0.002503, 1.791334], [5.366342, 1.788062, 0.005775], [3.616157, 0.002503, 3.62079], [3.584704, 1.800515, 5.370975], [5.366342, 0.002503, 5.370975], [5.366342, 1.800515, 3.589337], [3.616157, 0.002503, 7.12116], [3.598979, 1.804725, 8.933953], [5.366342, 0.002503, 8.950616], [5.366342, 1.800515, 7.152613], [3.616157, 3.617518, 0.005775], [3.584704, 5.367703, 1.803787], [5.366342, 3.586065, 1.803787], [5.366342, 5.367703, 0.005775], [3.585013, 3.586375, 3.589647], [3.58413, 5.367703, 5.370975], [5.366342, 3.585491, 5.370975], [5.366342, 5.367703, 3.588763], [3.585013, 3.586375, 7.152303], [3.584704, 5.367703, 8.938163], [5.366342, 3.586065, 8.938163], [5.366342, 5.367703, 7.153187], [3.616157, 7.117888, 0.005775], [3.598979, 8.930681, 1.807997], [5.366342, 7.149341, 1.803787], [5.366342, 8.947344, 0.005775], [3.585013, 7.149031, 3.589647], [3.584704, 8.934891, 5.370975], [5.366342, 7.149915, 5.370975], [5.366342, 8.934891, 3.589337], [3.585013, 7.149031, 7.152303], [3.598979, 8.930681, 8.933953], [5.366342, 7.149341, 8.938163], [5.366342, 8.934891, 7.152613], [7.176619, 0.002503, 0.005775], [7.133704, 1.804725, 1.807997], [8.848663, 0.002503, 1.888654], [8.848663, 1.885382, 0.005775], [7.116526, 0.002503, 3.62079], [7.14798, 1.800515, 5.370975], [8.945982, 0.002503, 5.370975], [8.92932, 1.804725, 3.603613], [7.116526, 0.002503, 7.12116], [7.133704, 1.804725, 8.933953], [8.848663, 0.002503, 8.853296], [8.92932, 1.804725, 7.138337], [7.116526, 3.617518, 0.005775], [7.14798, 5.367703, 1.803787], [8.92932, 3.600341, 1.807997], [8.945982, 5.367703, 0.005775], [7.14767, 3.586375, 3.589647], [7.148554, 5.367703, 5.370975], [8.93353, 3.586065, 5.370975], [8.93353, 5.367703, 3.589337], [7.14767, 3.586375, 7.152303], [7.14798, 5.367703, 8.938163], [8.92932, 3.600341, 8.933953], [8.93353, 5.367703, 7.152613], [7.116526, 7.117888, 0.005775], [7.133704, 8.930681, 1.807997], [8.92932, 7.135065, 1.807997], [8.848663, 8.850024, 0.005775], [7.14767, 7.149031, 3.589647], [7.14798, 8.934891, 5.370975], [8.93353, 7.149341, 5.370975], [8.92932, 8.930681, 3.603613], [7.14767, 7.149031, 7.152303], [7.133704, 8.930681, 8.933953], [8.92932, 7.135065, 8.933953], [8.92932, 8.930681, 7.138337]]}}, {"cell": "close-packed stack, pure, with no fault", "dft_version": "0.2.0", "k_mesh": [17, 17, 6], "energy_eV": -159149.63501118048, "stress_GPa": [[0.0188, -0.0, 0.0], [-0.0, 0.0188, -0.0], [0.0, -0.0, -0.026]], "total_site_moment_bohr_magnetons": 0.0, "start_made_by": "the ideal lattice", "start_angstrom": {"symbols": ["Cu", "Cu", "Cu", "Cu", "Cu", "Cu", "Cu", "Cu", "Cu", "Cu", "Cu", "Cu", "Cu", "Cu", "Cu", "Cu", "Cu", "Cu", "Cu", "Cu", "Cu", "Cu", "Cu", "Cu"], "cell": [[5.058642, -0.0, 0.0], [2.529321, 4.380912, 0.0], [0.0, -0.0, 12.391091]], "positions": [[0.0, 0.0, 0.0], [1.26466, 2.190456, 0.0], [2.529321, -0.0, 0.0], [3.793981, 2.190456, 0.0], [1.26466, 0.730152, 2.065182], [2.529321, 2.920608, 2.065182], [3.793981, 0.730152, 2.065182], [5.058642, 2.920608, 2.065182], [2.529321, 1.460304, 4.130364], [3.793981, 3.65076, 4.130364], [5.058642, 1.460304, 4.130364], [6.323302, 3.65076, 4.130364], [3.793981, 2.190456, 6.195546], [2.529321, -0.0, 6.195546], [1.26466, 2.190456, 6.195546], [0.0, -0.0, 6.195546], [5.058642, 2.920608, 8.260728], [3.793981, 0.730152, 8.260728], [2.529321, 2.920608, 8.260728], [1.26466, 0.730152, 8.260728], [6.323302, 3.65076, 10.32591], [5.058642, 1.460304, 10.32591], [3.793981, 3.65076, 10.32591], [2.529321, 1.460304, 10.32591]]}, "relaxed_by_dft_angstrom": {"symbols": ["Cu", "Cu", "Cu", "Cu", "Cu", "Cu", "Cu", "Cu", "Cu", "Cu", "Cu", "Cu", "Cu", "Cu", "Cu", "Cu", "Cu", "Cu", "Cu", "Cu", "Cu", "Cu", "Cu", "Cu"], "cell": [[5.058642, 0.0, 0.0], [2.529321, 4.380912, 0.0], [0.0, 0.0, 12.391091]], "positions": [[-0.0, -0.0, 0.0], [1.26466, 2.190456, 0.0], [2.529321, -0.0, 0.0], [3.793981, 2.190456, 0.0], [1.26466, 0.730152, 2.065182], [2.529321, 2.920608, 2.065182], [3.793981, 0.730152, 2.065182], [5.058642, 2.920608, 2.065182], [2.529321, 1.460304, 4.130364], [3.793981, 3.65076, 4.130364], [5.058642, 1.460304, 4.130364], [6.323302, 3.65076, 4.130364], [3.793981, 2.190456, 6.195546], [2.529321, -0.0, 6.195546], [1.26466, 2.190456, 6.195546], [-0.0, -0.0, 6.195546], [5.058642, 2.920608, 8.260728], [3.793981, 0.730152, 8.260728], [2.529321, 2.920608, 8.260728], [1.26466, 0.730152, 8.260728], [6.323302, 3.65076, 10.32591], [5.058642, 1.460304, 10.32591], [3.793981, 3.65076, 10.32591], [2.529321, 1.460304, 10.32591]]}}, {"cell": "close-packed stack, pure, with a fault", "dft_version": "0.2.0", "k_mesh": [17, 17, 6], "energy_eV": -159149.56436518327, "stress_GPa": [[0.0863, -0.001, 0.0045], [-0.001, 0.0851, -0.0026], [0.0045, -0.0026, -0.3107]], "total_site_moment_bohr_magnetons": 0.0, "start_made_by": "the ideal lattice", "start_angstrom": {"symbols": ["Cu", "Cu", "Cu", "Cu", "Cu", "Cu", "Cu", "Cu", "Cu", "Cu", "Cu", "Cu", "Cu", "Cu", "Cu", "Cu", "Cu", "Cu", "Cu", "Cu", "Cu", "Cu", "Cu", "Cu"], "cell": [[5.058642, -0.0, 0.0], [2.529321, 4.380912, 0.0], [-1.26466, 0.730152, 12.391091]], "positions": [[0.0, 0.0, 0.0], [1.26466, 2.190456, 0.0], [2.529321, -0.0, 0.0], [3.793981, 2.190456, 0.0], [1.26466, 0.730152, 2.065182], [2.529321, 2.920608, 2.065182], [3.793981, 0.730152, 2.065182], [5.058642, 2.920608, 2.065182], [2.529321, 1.460304, 4.130364], [3.793981, 3.65076, 4.130364], [5.058642, 1.460304, 4.130364], [6.323302, 3.65076, 4.130364], [3.793981, 2.190456, 6.195546], [5.058642, 4.380912, 6.195546], [1.26466, 2.190456, 6.195546], [2.529321, 4.380912, 6.195546], [5.058642, 2.920608, 8.260728], [3.793981, 0.730152, 8.260728], [2.529321, 2.920608, 8.260728], [1.26466, 0.730152, 8.260728], [1.26466, 3.65076, 10.32591], [0.0, 1.460304, 10.32591], [3.793981, 3.65076, 10.32591], [2.529321, 1.460304, 10.32591]]}, "relaxed_by_dft_angstrom": {"symbols": ["Cu", "Cu", "Cu", "Cu", "Cu", "Cu", "Cu", "Cu", "Cu", "Cu", "Cu", "Cu", "Cu", "Cu", "Cu", "Cu", "Cu", "Cu", "Cu", "Cu", "Cu", "Cu", "Cu", "Cu"], "cell": [[5.058642, 0.0, 0.0], [2.529321, 4.380912, 0.0], [-1.26466, 0.730152, 12.391091]], "positions": [[2.9e-05, -1.7e-05, 0.003569], [1.264689, 2.190439, 0.003569], [2.52935, -1.7e-05, 0.003569], [3.79401, 2.190439, 0.003569], [1.264682, 0.730139, 2.069665], [2.529342, 2.920595, 2.069665], [3.794003, 0.730139, 2.069665], [5.058663, 2.920595, 2.069665], [2.52933, 1.460299, 4.131481], [3.793991, 3.650755, 4.131481], [5.058651, 1.460299, 4.131481], [6.323312, 3.650755, 4.131481], [3.793972, 2.190461, 6.194429], [5.058632, 4.380917, 6.194429], [1.264651, 2.190461, 6.194429], [2.529311, 4.380917, 6.194429], [5.05862, 2.920621, 8.256245], [3.79396, 0.730165, 8.256245], [2.529299, 2.920621, 8.256245], [1.264639, 0.730165, 8.256245], [1.264631, 3.650777, 10.322341], [-2.9e-05, 1.460321, 10.322341], [3.793952, 3.650777, 10.322341], [2.529292, 1.460321, 10.322341]]}}, {"cell": "close-packed stack, one Ca, with no fault", "k_mesh": [17, 17, 6], "energy_eV": -154338.52415368368, "stress_GPa": [[0.225, 0.0, -0.0], [0.0, 0.225, 0.0], [-0.0, 0.0, -0.1231]], "total_site_moment_bohr_magnetons": 0.0, "start_made_by": "the ideal lattice", "start_angstrom": {"symbols": ["Ca", "Cu", "Cu", "Cu", "Cu", "Cu", "Cu", "Cu", "Cu", "Cu", "Cu", "Cu", "Cu", "Cu", "Cu", "Cu", "Cu", "Cu", "Cu", "Cu", "Cu", "Cu", "Cu", "Cu"], "cell": [[5.144909, 0.0, -0.0], [2.572454, 4.455622, -0.0], [0.0, 0.0, 12.602402]], "positions": [[0.0, 0.0, 0.0], [1.286227, 2.227811, -0.0], [2.572454, 0.0, -0.0], [3.858682, 2.227811, -0.0], [1.286227, 0.742604, 2.1004], [2.572454, 2.970415, 2.1004], [3.858682, 0.742604, 2.1004], [5.144909, 2.970415, 2.1004], [2.572454, 1.485207, 4.200801], [3.858682, 3.713018, 4.200801], [5.144909, 1.485207, 4.200801], [6.431136, 3.713018, 4.200801], [3.858682, 2.227811, 6.301201], [2.572454, 0.0, 6.301201], [1.286227, 2.227811, 6.301201], [0.0, 0.0, 6.301201], [5.144909, 2.970415, 8.401601], [3.858682, 0.742604, 8.401601], [2.572454, 2.970415, 8.401601], [1.286227, 0.742604, 8.401601], [6.431136, 3.713018, 10.502001], [5.144909, 1.485207, 10.502001], [3.858682, 3.713018, 10.502001], [2.572454, 1.485207, 10.502001]]}, "relaxed_by_dft_angstrom": {"symbols": ["Ca", "Cu", "Cu", "Cu", "Cu", "Cu", "Cu", "Cu", "Cu", "Cu", "Cu", "Cu", "Cu", "Cu", "Cu", "Cu", "Cu", "Cu", "Cu", "Cu", "Cu", "Cu", "Cu", "Cu"], "cell": [[5.144909, 0.0, 0.0], [2.572454, 4.455622, 0.0], [0.0, 0.0, 12.602402]], "positions": [[0.0, -0.0, -0.0], [1.286227, 2.227811, -0.0], [2.572455, -0.0, -0.0], [3.858682, 2.227811, -0.0], [1.327924, 0.766677, 2.258339], [2.572454, 2.922267, 2.258339], [3.816985, 0.766677, 2.258339], [5.144909, 2.970415, 2.078795], [2.572454, 1.485207, 4.317337], [3.869373, 3.706846, 4.242541], [5.144909, 1.497552, 4.242541], [6.420445, 3.706846, 4.242541], [3.858682, 2.227811, 6.301201], [2.572455, -0.0, 6.301201], [1.286227, 2.227811, 6.301201], [0.0, -0.0, 6.301201], [5.144909, 2.970415, 8.285065], [3.847991, 0.748776, 8.359861], [2.572454, 2.95807, 8.359861], [1.296918, 0.748776, 8.359861], [6.389439, 3.688945, 10.344063], [5.144909, 1.533355, 10.344063], [3.900378, 3.688945, 10.344063], [2.572454, 1.485207, 10.523606]]}}, {"cell": "close-packed stack, one Ca in layer 1 from a fault", "k_mesh": [17, 17, 6], "energy_eV": -154338.51326512426, "stress_GPa": [[0.1703, 0.0288, 0.0489], [0.0288, 0.2037, -0.0282], [0.0489, -0.0282, -0.0791]], "total_site_moment_bohr_magnetons": 0.0, "start_made_by": "the ideal lattice", "start_angstrom": {"symbols": ["Ca", "Cu", "Cu", "Cu", "Cu", "Cu", "Cu", "Cu", "Cu", "Cu", "Cu", "Cu", "Cu", "Cu", "Cu", "Cu", "Cu", "Cu", "Cu", "Cu", "Cu", "Cu", "Cu", "Cu"], "cell": [[5.144909, 0.0, -0.0], [2.572454, 4.455622, -0.0], [-1.286227, 0.742604, 12.602402]], "positions": [[0.0, 0.0, 0.0], [1.286227, 2.227811, -0.0], [2.572454, 0.0, -0.0], [3.858682, 2.227811, -0.0], [1.286227, 0.742604, 2.1004], [2.572454, 2.970415, 2.1004], [3.858682, 0.742604, 2.1004], [5.144909, 2.970415, 2.1004], [2.572454, 1.485207, 4.200801], [3.858682, 3.713018, 4.200801], [5.144909, 1.485207, 4.200801], [6.431136, 3.713018, 4.200801], [3.858682, 2.227811, 6.301201], [5.144909, 4.455622, 6.301201], [1.286227, 2.227811, 6.301201], [2.572454, 4.455622, 6.301201], [5.144909, 2.970415, 8.401601], [3.858682, 0.742604, 8.401601], [2.572454, 2.970415, 8.401601], [1.286227, 0.742604, 8.401601], [1.286227, 3.713018, 10.502001], [-0.0, 1.485207, 10.502001], [3.858682, 3.713018, 10.502001], [2.572454, 1.485207, 10.502001]]}, "relaxed_by_dft_angstrom": {"symbols": ["Ca", "Cu", "Cu", "Cu", "Cu", "Cu", "Cu", "Cu", "Cu", "Cu", "Cu", "Cu", "Cu", "Cu", "Cu", "Cu", "Cu", "Cu", "Cu", "Cu", "Cu", "Cu", "Cu", "Cu"], "cell": [[5.144909, 0.0, 0.0], [2.572454, 4.455622, 0.0], [-1.286227, 0.742604, 12.602402]], "positions": [[-0.003085, 0.001781, -0.003914], [1.308037, 2.215219, 0.002873], [2.570432, 0.025742, 0.005116], [3.835377, 2.216691, 0.005116], [1.330116, 0.765621, 2.258929], [2.574465, 2.920897, 2.258929], [3.817397, 0.766439, 2.264091], [5.145978, 2.969797, 2.067356], [2.570338, 1.486429, 4.326768], [3.871622, 3.705547, 4.240769], [5.147331, 1.500791, 4.238235], [6.418851, 3.703129, 4.238235], [3.867713, 2.229106, 6.303986], [5.148303, 4.447153, 6.303986], [1.277776, 2.23269, 6.315341], [2.569157, 4.457526, 6.281442], [5.126847, 2.980843, 8.342505], [3.858684, 0.742603, 8.354806], [2.588012, 2.981405, 8.329695], [1.284488, 0.723635, 8.329695], [1.288473, 3.66333, 10.346288], [0.044154, 1.508107, 10.346288], [3.858787, 3.712958, 10.523477], [2.529469, 1.510025, 10.344006]]}}, {"cell": "close-packed stack, one Ca in layer 2 from a fault", "k_mesh": [17, 17, 6], "energy_eV": -154338.4698539552, "stress_GPa": [[0.1957, 0.0376, 0.0435], [0.0376, 0.2392, -0.0251], [0.0435, -0.0251, -0.1345]], "total_site_moment_bohr_magnetons": 0.0, "start_made_by": "the ideal lattice", "start_angstrom": {"symbols": ["Cu", "Cu", "Cu", "Cu", "Ca", "Cu", "Cu", "Cu", "Cu", "Cu", "Cu", "Cu", "Cu", "Cu", "Cu", "Cu", "Cu", "Cu", "Cu", "Cu", "Cu", "Cu", "Cu", "Cu"], "cell": [[5.144909, 0.0, -0.0], [2.572454, 4.455622, -0.0], [-1.286227, 0.742604, 12.602402]], "positions": [[0.0, 0.0, 0.0], [1.286227, 2.227811, -0.0], [2.572454, 0.0, -0.0], [3.858682, 2.227811, -0.0], [1.286227, 0.742604, 2.1004], [2.572454, 2.970415, 2.1004], [3.858682, 0.742604, 2.1004], [5.144909, 2.970415, 2.1004], [2.572454, 1.485207, 4.200801], [3.858682, 3.713018, 4.200801], [5.144909, 1.485207, 4.200801], [6.431136, 3.713018, 4.200801], [3.858682, 2.227811, 6.301201], [5.144909, 4.455622, 6.301201], [1.286227, 2.227811, 6.301201], [2.572454, 4.455622, 6.301201], [5.144909, 2.970415, 8.401601], [3.858682, 0.742604, 8.401601], [2.572454, 2.970415, 8.401601], [1.286227, 0.742604, 8.401601], [1.286227, 3.713018, 10.502001], [-0.0, 1.485207, 10.502001], [3.858682, 3.713018, 10.502001], [2.572454, 1.485207, 10.502001]]}, "relaxed_by_dft_angstrom": {"symbols": ["Cu", "Cu", "Cu", "Cu", "Ca", "Cu", "Cu", "Cu", "Cu", "Cu", "Cu", "Cu", "Cu", "Cu", "Cu", "Cu", "Cu", "Cu", "Cu", "Cu", "Cu", "Cu", "Cu", "Cu"], "cell": [[5.144909, 0.0, 0.0], [2.572454, 4.455622, 0.0], [-1.286227, 0.742604, 12.602402]], "positions": [[-0.046447, -0.022552, -0.146551], [1.282534, 2.279311, -0.146551], [2.613973, -0.023971, -0.151987], [3.857255, 2.228634, 0.012854], [1.288568, 0.741252, 2.098967], [2.574263, 2.969371, 2.105222], [3.860397, 0.743855, 2.103747], [5.144683, 2.968304, 2.103747], [2.616523, 1.508032, 4.357356], [3.860949, 3.663441, 4.357356], [5.102995, 1.509406, 4.35605], [6.431436, 3.712845, 4.180412], [3.86016, 2.226958, 6.421002], [5.155498, 4.449509, 6.346419], [1.286097, 2.2403, 6.335854], [2.561574, 4.449491, 6.335854], [5.153206, 2.97116, 8.40672], [3.862185, 0.735046, 8.40672], [2.563475, 2.975599, 8.391781], [1.28211, 0.744981, 8.387118], [1.302376, 3.703695, 10.442559], [-0.000578, 1.485541, 10.459938], [3.843432, 3.704668, 10.429714], [2.572061, 1.50259, 10.429714]]}}, {"cell": "close-packed stack, one Ca in layer 3 from a fault", "k_mesh": [17, 17, 6], "energy_eV": -154338.45291081033, "stress_GPa": [[0.2432, 0.0301, 0.0353], [0.0301, 0.278, -0.0204], [0.0353, -0.0204, -0.2412]], "total_site_moment_bohr_magnetons": 0.0, "start_made_by": "the ideal lattice", "start_angstrom": {"symbols": ["Cu", "Cu", "Cu", "Cu", "Cu", "Cu", "Cu", "Cu", "Ca", "Cu", "Cu", "Cu", "Cu", "Cu", "Cu", "Cu", "Cu", "Cu", "Cu", "Cu", "Cu", "Cu", "Cu", "Cu"], "cell": [[5.144909, 0.0, -0.0], [2.572454, 4.455622, -0.0], [-1.286227, 0.742604, 12.602402]], "positions": [[0.0, 0.0, 0.0], [1.286227, 2.227811, -0.0], [2.572454, 0.0, -0.0], [3.858682, 2.227811, -0.0], [1.286227, 0.742604, 2.1004], [2.572454, 2.970415, 2.1004], [3.858682, 0.742604, 2.1004], [5.144909, 2.970415, 2.1004], [2.572454, 1.485207, 4.200801], [3.858682, 3.713018, 4.200801], [5.144909, 1.485207, 4.200801], [6.431136, 3.713018, 4.200801], [3.858682, 2.227811, 6.301201], [5.144909, 4.455622, 6.301201], [1.286227, 2.227811, 6.301201], [2.572454, 4.455622, 6.301201], [5.144909, 2.970415, 8.401601], [3.858682, 0.742604, 8.401601], [2.572454, 2.970415, 8.401601], [1.286227, 0.742604, 8.401601], [1.286227, 3.713018, 10.502001], [-0.0, 1.485207, 10.502001], [3.858682, 3.713018, 10.502001], [2.572454, 1.485207, 10.502001]]}, "relaxed_by_dft_angstrom": {"symbols": ["Cu", "Cu", "Cu", "Cu", "Cu", "Cu", "Cu", "Cu", "Ca", "Cu", "Cu", "Cu", "Cu", "Cu", "Cu", "Cu", "Cu", "Cu", "Cu", "Cu", "Cu", "Cu", "Cu", "Cu"], "cell": [[5.144909, 0.0, 0.0], [2.572454, 4.455622, 0.0], [-1.286227, 0.742604, 12.602402]], "positions": [[-0.002588, 0.001494, -0.118273], [1.277493, 2.232853, -0.037889], [2.573014, -0.009862, -0.033461], [3.867501, 2.232257, -0.033461], [1.242024, 0.718675, 1.949595], [2.571075, 3.02066, 1.949595], [3.901054, 0.71814, 1.949396], [5.144928, 2.970404, 2.124485], [2.571035, 1.486027, 4.20217], [3.858375, 3.713195, 4.20023], [5.143804, 1.485484, 4.201823], [6.430343, 3.713837, 4.201823], [3.902577, 2.251401, 6.455545], [5.146427, 4.405812, 6.455545], [1.243378, 2.25255, 6.45765], [2.572716, 4.455471, 6.27894], [5.142972, 2.971533, 8.519561], [3.869502, 0.736357, 8.439872], [2.574226, 2.983872, 8.433976], [1.275459, 0.734341, 8.433976], [1.295903, 3.706271, 10.499396], [0.010681, 1.480202, 10.499396], [3.85197, 3.716893, 10.512001], [2.564854, 1.489596, 10.482126]]}}], "run_times": ["r²SCAN equation of state in the DFT code (1 atoms): 16 s on 16 vCPUs (Intel Xeon).", "vibrations with the learned potential PET-OMat (108 atoms): 66 s on 16 vCPUs (Intel Xeon).", "search for sites, and vibrations, with the learned potential PET-OMat (108 atoms): 98 s on 16 vCPUs (AMD EPYC).", "r²SCAN relaxation, 4 runs (24 to 108 atoms): 39 to 176 s each on 16 vCPUs (AMD EPYC).", "r²SCAN relaxation, 4 runs (24 atoms): 69 to 564 s each on 60 vCPUs (AMD EPYC).", "search for states of lower symmetry with the learned potential PET-OMat (24 atoms): 30 s on 16 vCPUs (AMD EPYC)."]}